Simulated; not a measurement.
{"formula": "Ti5SiB2", "space_group": "I4/mcm", "property": "magnetic ordering temperature, exchange couplings and magnons", "method": {"name": "r²SCAN linear response, with a classical Monte Carlo", "program": "The DFT code and UppASD 6.0.2"}, "notes": ["The spins are turned slightly, with all the electrons free to relax, and the energy is mapped on E = −Σ J e·e over pairs of unit vectors, so a positive J favours parallel spins.", "The Curie–Weiss temperature is much rougher than an ordering temperature, and can have the wrong sign where couplings compete.", "A coupling's neighbours are the number of such pairs that an atom of its first site has, on average.", "An element's sites are numbered as they come in the structure.", "The remaining notes are on the crystal's structure and ground state.", "r²SCAN can give a metal moments that are too large, or that the real one lacks, and can choose the wrong order."], "structure": {"cell": {"a": 6.122, "c": 11.467}, "sites": [["Ti", "4c", 0, 0, 0], ["Ti", "16l", 0.1723, 0.6723, 0.1358], ["Si", "4a", 0, 0, 0.25], ["B", "8h", 0.3917, 0.8917, 0]], "relaxed_in": "r²SCAN", "starting_structure": "a calculated one from the Open Quantum Materials Database"}, "values": {"curie_temperature_K": 282, "mean_field_temperature_K": 448, "curie_weiss_temperature_K": 401, "model_keeps_the_order": true, "magnon_bandwidth_meV": 581, "spin_wave_stiffness_meV_Å2": 265, "exchange_stiffness_pJ_per_m": 4.1, "mean_spins_with_what_they_induce_μB": {"Ti1": 1.48, "Ti2": 0.67}, "chief_couplings": [{"pair": "Ti1–Ti2", "distance_Å": 2.75, "neighbours": 8, "J_meV": 26.4}, {"pair": "Ti1–Ti2", "distance_Å": 4.53, "neighbours": 8, "J_meV": 4.9}, {"pair": "Ti1–Ti2", "distance_Å": 4.75, "neighbours": 8, "J_meV": 4.5}, {"pair": "Ti2–Ti2", "distance_Å": 2.94, "neighbours": 1, "J_meV": 15.8}, {"pair": "Ti2–Ti2", "distance_Å": 2.98, "neighbours": 1, "J_meV": 11.4}, {"pair": "Ti2–Ti2", "distance_Å": 3.11, "neighbours": 1, "J_meV": -1.5}, {"pair": "Ti2–Ti2", "distance_Å": 3.21, "neighbours": 4, "J_meV": -5.5}, {"pair": "Ti2–Ti2", "distance_Å": 3.36, "neighbours": 2, "J_meV": -0.4}, {"pair": "Ti1–Ti1", "distance_Å": 4.33, "neighbours": 4, "J_meV": -9.0}]}, "ground_state": {"method": "r²SCAN", "program": "dft", "energy_above_hull_meV_per_atom": 45, "magnetic_order": "ferromagnetic"}, "notes_on_the_results": {"notes": ["In this calculation it is a metal. The moment on Si (0.13 μB) counts as induced, and not as a spin. Induced moments are by Hirshfeld's partitioning.", "All of one atom's couplings add up to: Ti1 +203, Ti2 +84.0 meV. The model fades them out between 12 and 24 Å, and each sum is of the faded ones, though the chief couplings are given whole. Couplings that aren't listed change these sums markedly.", "In the model this order is stable against every small turn, so no spiral, canting or other order lies lower.", "Pairs with the small moments of Ti2 carry 92% of the couplings. Such moments change their size as they turn, which the model leaves out, so the temperatures are rough. Couplings that oppose this order cancel 43% of those that favour it. The Monte Carlo's figure is sensitive to errors in that share.", "The magnons are from linear spin-wave theory without anisotropy. Their stiffness is the geometric mean of three principal values that run from 200 to 470 meV Å². The higher magnons would be broadened by the electrons' spin flips.", "The response is on a k-mesh of 432 points, with a smearing of 0.1 eV.", "A metal's distant couplings converge slowly. In our test on 142 metals of up to 16 atoms, by the force theorem, a k-mesh 1.5 times as fine, with the couplings faded out by 36 Å, changed the mean-field temperature by a median 1%. It changed those stiffnesses and magnon speeds that we would give as values by a median 3%, and one in ten by over 14%, and it reversed the order's stability against small turns in 9 of the metals."]}, "run_times": {"this_property": ["r²SCAN single point (16 atoms, 75 k-points, spin-polarised, light settings): 9 s on 4 vCPUs (Intel Xeon).", "r²SCAN single point with exchange couplings (16 atoms, 432 k-points, spin-polarised): 8.8 min on 8 vCPUs (AMD EPYC).", "UppASD, classical Heisenberg Monte Carlo temperature scan with the model's ground state and spin waves (10 spins and 13,392 couplings per cell, supercells of some thousands of spins): 7.3 min on 4 vCPUs (AMD EPYC).", "Together these used 1.7 vCPU-hours."]}}